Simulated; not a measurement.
{"fragment": "Al(CH3)2", "formula": "AlC2H6", "covered_by": "Co*, 16 in the cell, or 17.6 a nm²", "face": "CoAl(110)", "about": "Part of a network of reactions for the thermal atomic layer deposition of CoAl on itself. The slab was cut from the crystal at rev-vdW-DF2's lattice (a = 2.839 Å), and is 6.2 Å thick, with its lowest 50% of atoms held and Al and Co outermost. It's the face that NiAl and RhAl have lowest in rev-vdW-DF2, and its surface energy is 5% above that of CoAl's own lowest, (210), at the middle of the film's range of chemical potentials. In rev-vdW-DF2's tests of this slab with Cl, CO and an adatom, a finer k-mesh than the energies' moved an energy of adsorption by up to 0.02 eV (0.8%), a wider cell (where the site was the same) by 0.006 eV (0.3%), and more held layers by 0.04 eV (1.9%), where the percentages are of those energies' mean size. The clean slab has no moment in rev-vdW-DF2, but r²SCAN+rVV10 has a magnetic state that is 41 meV an atom lower, which isn't used.", "method": "Plane-wave PAW DFT in our DFT code. rev-vdW-DF2 made the structures and vibrations, from starts that learned potentials proposed, and r²SCAN+rVV10, optB88-vdW and RPBE are single points on those structures. optB88-vdW is close kin to rev-vdW-DF2, so their agreement shows little. RPBE has no dispersion, so it binds large fragments too weakly, to the slab and to each other. A star marks what is adsorbed. Energies are electronic, with no zero-point energy unless they say so. PET-MAD ran with D3 dispersion. The slab is Al32Co32, with its lowest 32 atoms held, in a cell of 0.91 nm² by 25 Å, with a dipole correction. Its k-mesh is 2×2 shifted for structures and 3×3 shifted for energies, which are extrapolated from a Gaussian smearing of 0.2 eV. Each energy had a search for lower electronic states. rev-vdW-DF2's also tested for a magnet, and the other methods have spin only where it found one. In a bond or a structure the slab's atoms are marked (s) and the layer's (l), and z is from the slab's highest atom under the layer alone. Atoms count as bonded within 1.22 times the sum of their covalent radii plus 0.1 Å, and hollows of different stacking aren't told apart. The layer serves as the surface. Its atoms stay near their places in the lowest arrangement found in which all touch the slab, and none of the slab's moves by over about 1.8 Å. Each energy is taken against that layer alone. Whatever the equation names is added to the whole layer. Whether such a layer would form, or last at a process's temperature, isn't tested here.", "the_layer_alone_in_rev-vdW-DF2": {"copies_by_their_bonds": {"Co to 2 Al and 2 Co": 16}, "contacts_of_bonding_length_between_copies": {"Co–Co": 32}}, "known_errors": ["Against 9 binding energies of H, O and small molecules on Ru, Rh and Ir, derived from measurements, the mean absolute error was 0.33 eV (29% of the mean size) in rev-vdW-DF2, 0.49 (43%) in r²SCAN+rVV10, 0.33 (29%) in optB88-vdW and 0.29 (25%) in RPBE. In rev-vdW-DF2, all of them were too strong. RPBE's error is mostly that of NH₃ and two alkanes, which it binds too weakly or not at all. In rev-vdW-DF2, 7 differences between them of over 0.2 eV (0.61 on average) were 25% off, and 100% had the right sign. So rev-vdW-DF2 missed our pass mark (0.2 eV and 25%, with differences under 50% off and 85% right in sign). Trends between faces are barely tested. No measured case had a halogen, a precursor or a large ligand, or was on Mo or a compound.", "In all 26 whole reactions that were checked against tabulated enthalpies (of metal halides, carbonyls and RuO₄), all four methods put the way from the gaseous precursor to the film too far uphill, by a mean 1.6 to 1.9 eV a molecule (47% to 57% of the mean size). Their spread doesn't show this error, and how it's shared among the steps is unknown.", "That check is of clean faces. Among spectators only two values were checked, water's binding among O on Ru and CO's barrier to burning among O on Rh (with 0.44 of a layer, against the measured 0.5), and the mean absolute error was 0.18 eV (20% of the mean size) in rev-vdW-DF2, 0.33 (37%) in r²SCAN+rVV10, 0.18 (21%) in optB88-vdW and 0.27 (30%) in RPBE. These are too few for a pass.", "A lower arrangement may exist. A fragment that is no step's reactant has seldom had such a start.", "Of 161 random states and tops on covered faces, a search twice as long from another seed found one lower by over 0.1 eV for 29 (18%), by 1.12 eV at most, and only a higher one for 25. It found one for 1 of the 2 that had none.", "In 14 random cases with no spin in the narrower cells, VASP's r²SCAN+rVV10 gave the saddles' heights over their two ends within 0.008 eV of this program's on average (1.0% of their mean size), and 0.04 eV at worst."], "search": "The learned potential PET-MAD relaxed 112 starts, and then 64 changes to the lowest. Another learned potential relaxed the lowest again, with more starts. DFT relaxed 6 of the proposed structures.", "run_times": ["a search for a fragment's layers with the learned potential PET-MAD (85 atoms): 2,120 s on 16 vCPUs (AMD EPYC).", "anneals by molecular dynamics, and relaxations with a learned potential, and not DFT (80 atoms): 112 s on one shared H100.", "relaxations with a learned potential, and not DFT, 2 runs (80 to 89 atoms): 1 to 9 s each on one shared H100.", "rev-vdW-DF2 relaxation of a slab in our DFT code, 10 runs (80 to 89 atoms): 163 to 1,902 s each on 16 vCPUs (AMD EPYC, Intel Xeon).", "rev-vdW-DF2 single point on a slab in our DFT code, with a search for lower electronic states, 4 runs (80 atoms): 45 to 337 s each on 16 vCPUs (AMD EPYC).", "a search for a fragment's poses with the learned potential PET-MAD (89 atoms): 793 s on 16 vCPUs (Intel Xeon).", "r²SCAN+rVV10 single point on a slab in our DFT code, with a search for lower electronic states (80 atoms): 191 s on 16 vCPUs (Intel Xeon).", "optB88-vdW single point on a slab in our DFT code, with a search for lower electronic states (80 atoms): 712 s on 16 vCPUs (Intel Xeon).", "RPBE single point on a slab in our DFT code, with a search for lower electronic states (80 atoms): 169 s on 16 vCPUs (AMD EPYC)."]}